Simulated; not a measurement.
{"formula": "NaMn3(HPO4)2(PO4)", "space_group": "C2/c", "property": "electric field gradients and quadrupole couplings", "method": {"name": "r²SCAN+U (U = 1.7 eV on Mn)", "program": "dft", "known_error": "In our tests on 74 crystals, none a known magnet or with a U, 83 quadrupole couplings lay typically 10% from the measured ones, but small ones can be far off, and in four salts with nearly degenerate d orbitals Fe's Mössbauer splittings were mostly 1.6 to 3 times too large."}, "notes": ["The gradients are for atoms at rest. Vzz is the tensor's principal value of largest size. A coupling is the size of eQVzz/h, for the isotope's tabulated quadrupole moment Q (Stone, IAEA, INDC(NDS)-0833, 2021). A site's number counts its element's sites in the structure's order.", "The gradients are those of the magnetic state, whose order, uneven filling of the orbitals or slight distortion can give a site a gradient or an asymmetry that the structure's symmetry forbids. Where it makes a site's atoms differ, the largest is given. An NQR line leaves out the hyperfine field of that order, which would split it.", "Our tests had no ²H. Where water or a CH₃, NH₃ or NH₄ group turns, a measured coupling is an average, and can be far smaller.", "The remaining notes are on the crystal's structure and ground state.", "In our tests on oxides of divalent Mn or Ni, the gap in r²SCAN with a U was mostly too narrow, by up to 1.8 eV.", "r²SCAN+U can choose the wrong magnetic order, or give one to a crystal that really has none."], "caution": "Some of these results are doubtful; see the notes after them.", "values": {"sites": {"Na": {"Vzz_1e21_V_per_m2": -1.08, "asymmetry": 0.82, "Vzz_axis": "at 16° to its shortest bond (to O)", "isotope": "23Na", "quadrupole_coupling_size_MHz": 2.72, "highest_NQR_line_MHz": 1.5}, "Mn1": {"Vzz_1e21_V_per_m2": 2.65, "asymmetry": 0.84, "isotope": "55Mn", "quadrupole_coupling_size_MHz": 21.1, "highest_NQR_line_MHz": 5.74}, "Mn2": {"Vzz_1e21_V_per_m2": 2.45, "asymmetry": 0.64, "isotope": "55Mn", "quadrupole_coupling_size_MHz": 19.5, "highest_NQR_line_MHz": 5.49}, "H": {"Vzz_1e21_V_per_m2": 1.7, "asymmetry": 0.27, "isotope": "2H", "quadrupole_coupling_size_MHz": 0.117, "highest_NQR_line_MHz": 0.096}, "P1": {"Vzz_1e21_V_per_m2": -0.129, "asymmetry": 0.78}, "P2": {"Vzz_1e21_V_per_m2": 3.4, "asymmetry": 0.22}, "O1": {"Vzz_1e21_V_per_m2": 9.25, "asymmetry": 0.39, "isotope": "17O", "quadrupole_coupling_size_MHz": 5.73, "highest_NQR_line_MHz": 1.67}, "O2": {"Vzz_1e21_V_per_m2": 9.15, "asymmetry": 0.48, "isotope": "17O", "quadrupole_coupling_size_MHz": 5.66, "highest_NQR_line_MHz": 1.63}, "O3": {"Vzz_1e21_V_per_m2": 8.68, "asymmetry": 0.36, "isotope": "17O", "quadrupole_coupling_size_MHz": 5.37, "highest_NQR_line_MHz": 1.57}, "O4": {"Vzz_1e21_V_per_m2": -11.1, "asymmetry": 0.9, "isotope": "17O", "quadrupole_coupling_size_MHz": 6.89, "highest_NQR_line_MHz": 1.85}, "O5": {"Vzz_1e21_V_per_m2": 9.17, "asymmetry": 0.45, "isotope": "17O", "quadrupole_coupling_size_MHz": 5.68, "highest_NQR_line_MHz": 1.64}, "O6": {"Vzz_1e21_V_per_m2": 9.19, "asymmetry": 0.48, "isotope": "17O", "quadrupole_coupling_size_MHz": 5.69, "highest_NQR_line_MHz": 1.64}}}, "structure": {"cell": {"a": 12.191, "b": 12.395, "c": 6.662, "beta": 114.63}, "sites": [["Na", "4e", 0, 0.0498, 0.25], ["Mn", "4e", 0, 0.7189, 0.25], ["Mn", "8f", 0.2145, 0.1618, 0.6337], ["H", "8f", 0.1242, 0.4921, 0.812], ["P", "4e", 0, 0.3192, 0.25], ["P", "8f", 0.2121, 0.1093, 0.1099], ["O", "8f", 0.0374, 0.2466, 0.4581], ["O", "8f", 0.1048, 0.3924, 0.2621], ["O", "8f", 0.1492, 0.0012, 0.0918], ["O", "8f", 0.1502, 0.4119, 0.8475], ["O", "8f", 0.1539, 0.1726, 0.8933], ["O", "8f", 0.212, 0.1751, 0.3026]], "relaxed_in": "r²SCAN+U (U = 1.7 eV on Mn)", "starting_structure": "a calculated one from the Materials Project"}, "ground_state": {"method": "r²SCAN+U", "program": "dft", "energy_above_hull_meV_per_atom": 0, "magnetic_order": "antiferromagnetic", "kind_of_order_is_decided_in_this_method": false}, "notes_on_the_results": {"notes": ["Where the asymmetry is near 1, Vzz's sign and axis say little.", "The remaining notes are on the crystal's structure and ground state.", "The magnetic order is undecided, since the lowest states are too close to rank with confidence.", "The gap depends on the order: in r²SCAN+U and on the same k-points, another state, with a net moment of 5.0 μB per formula unit, has a gap that is 0.06 eV wider."]}, "run_times": {"this_property": ["r²SCAN+U single point with electric field gradients (42 atoms, 90 k-points, spin-polarised): 87 s on 16 vCPUs (AMD EPYC)."]}}